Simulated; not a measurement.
{"property": "hyperfine couplings of a paramagnetic defect, as ESR and ENDOR would see them", "host": "monoclinic ZrO₂", "formula": "ZrO2", "defect": "Si on a site of Zr next to Sr on a site of Zr", "symbol": "Si_Zr–Sr_Zr", "charge": -1, "spin_S": "1/2", "method": "Every coupling is calculated by DFT, and not measured, in the plane-wave PAW program VASP 6.6.1 (a patched build), with the tensors as in Szász, Hornos, Marsman and Gali (Phys. Rev. B 88, 075202). Each is under its method's name: the screened hybrid HSE06; DD-PBE0, an unscreened hybrid with a share of 1/ε∞ = 0.206 of exact exchange (with ε∞ from r²SCAN in our DFT code); the meta-GGA r²SCAN; or the GGA PBEsol. With less exact exchange a trapped carrier tends to spread further. The cell has 144 sites, on r²SCAN's lattice from our DFT code, with the Γ point alone, a cutoff of 400 eV and the PAW files O, Si_GW, Sr_sv_GW and Zr_sv_GW. The starting structure and the spin came from an earlier search over sites, shapes and spins, in r²SCAN and HSE06 in our DFT code. HSE06 relaxed it at that spin, aiming at forces under 0.05 eV/Å. Each method was then made self-consistent at that one structure and spin, from HSE06's orbitals. The contact term includes VASP's perturbative term for the core's polarisation at O, which VASP finds with a GGA's potential in every method. It leaves out the frozen core's polarisation at Si, Sr and Zr. The calculation is scalar-relativistic, with no spin–orbit coupling, and so has no g shift and no orbital term. It has no vibrations either. Nuclear spins, moments and abundances are from EasySpin's table, after Stone (IAEA INDC(NDS)-0658 and 0650).", "lab_check": "For nuclei other than transition-metal guests' own, the method passed its check against 73 measured couplings of 45 centres: HSE06's median error in a coupling's size was 7%, with 65 within 30%. DD-PBE0's was 7%, r²SCAN's 10% and PBEsol's 19%. HSE06's median error in 16 measured quadrupole couplings' sizes was 8%, and 58 of 71 centres had the point group of their source's model. Signs weren't checked, and many of the measured values were read from abstracts or from others' tables. Another 8 measured centres have no finished calculation.", "known_error": "In tests in HSE06 on a few centres, the largest coupling of the atom with the most spin changed by up to 7% in a cell twice as large (5 centres, in SiC, AlN, Si₃N₄ and HfO₂), by up to 3% with a higher cutoff and finer grids (9 centres), and by under 1% when relaxed further (10). In the first two of those tests, weaker couplings changed by up to 11% and 6%. All of those were at the Γ point. For five more centres in smaller cells of InGaZnO₄, In₂O₃ and ZnO, three of them at a mean-value point, the higher cutoff and finer grids changed none by over 4%. In narrower gaps the spin reaches further, and the errors are larger: for Se⁺ in Si, in PBEsol, 512 sites on a mesh changed the nearest Si's coupling by about 20%, and a weaker one by over a factor of two. Each PAW file was tested on a few small radicals or free ions, against all-electron X2C in PySCF in the same functional, with the coupling's operator by our own code. Each isotope below has VASP's error in a for the worst test with s-like spin, and for the worst with pure p or d spin, whose a comes from polarisation alone, where there was such a test. Those errors are percentages of the all-electron HSE06 value, and a positive one lies on the side away from zero. With p or d spin, much of r²SCAN's and PBEsol's difference from HSE06 in a is this error in the core's treatment, so b and the atoms' spins compare the functionals more fairly. The field gradients weren't tested in that way. Quadrupole couplings of B, Zn, Ga, Ge and In may be somewhat off. Searching 61 defects again, with three times the random moves, found a lower state at 7 of their 183 stable charges (4%).", "definitions": "Couplings are for H = S·A·I, with the state's whole spin S, and include the sign of the isotope's magnetic moment. The isotropic part a is the contact term. The axial part b is half of the dipolar principal value of largest size, so an axial tensor has a + 2b along its axis and a − b across it. At g = 2, 28.0 MHz splits a line by 1 mT. Vzz is the electric field gradient's principal value of largest size, and η is |Vxx − Vyy|/|Vzz|. In the methods other than HSE06, b and Vzz are from the principal values whose axes lie nearest to HSE06's. An atom's spin is the net spin, in electrons, of all the space that is nearer to it than to any other atom, so a vacancy's is shared among its neighbours. The parts by angular momentum are those within its PAW sphere, which misses much of a diffuse orbital and can take in some of a neighbour's. Places are in Å from the defect's middle. They and the axes are in the Cartesian frame of the primitive cell below. A small v is a vacancy.", "notes": ["In the search this charge was never the lowest, at any Fermi level in the gap, so it would be seen only out of equilibrium, as after light or irradiation.", "A small a of Zr is rough, and wasn't used in finding the point group. The couplings were calculated with VASP's fine grid doubled. "], "structure_in_HSE06": {"in_words": "One Si lies 0.55 Å from a 7-fold site of Zr, with 4 O at 1.62 to 1.69 Å. One Sr lies 0.33 Å from a 7-fold site of Zr, with 8 O at 2.27 to 3.05 Å. Those two atoms are 3.11 Å apart.", "atoms_as_element_x_y_z_spin": ["Si 0.88 0.08 1.27 0.00", "Sr -0.88 -0.08 -1.27 0.01", "O -0.33 -0.92 0.90 0.01", "O 0.16 1.43 1.91 0.00", "O 1.92 -0.89 2.18 0.00", "O 1.29 0.78 -0.21 0.30", "O 0.17 -1.96 -2.01 0.00", "O -1.96 1.39 -2.73 0.00", "O -2.32 1.41 0.10 0.00", "O -2.30 -1.38 -2.94 0.00", "O -2.75 -1.45 -0.10 0.00", "O 2.62 1.45 2.83 0.00", "O 2.66 -1.60 -0.34 0.00", "O 3.30 1.39 -0.09 0.67"]}, "spin_on_all_atoms_by_element": {"HSE06": {"O": 1.02, "Si": 0.0, "Sr": 0.01, "Zr": -0.02}, "DD-PBE0": {"O": 1.02, "Si": 0.0, "Sr": 0.01, "Zr": -0.02}, "r²SCAN": {"O": 1.02, "Si": 0.0, "Sr": 0.01, "Zr": -0.02}, "PBEsol": {"O": 1.01, "Si": 0.0, "Sr": 0.01, "Zr": -0.01}}, "isotopes": {"²⁹Si": {"I": "1/2", "γ/2π_MHz/T": -8.465, "natural_abundance_percent": 4.6832, "tests_on_radicals": {"with s-like spin": {"all_electron_a_in_HSE06_MHz": -416, "VASP's_error_percent": {"HSE06": 1, "r²SCAN": -5, "PBEsol": 2}}, "with pure p spin": {"all_electron_a_in_HSE06_MHz": -145, "VASP's_error_percent": {"HSE06": 3, "r²SCAN": -15, "PBEsol": 8}}, "VASP's_error_in_b_in_HSE06_percent": -1}}, "⁸⁷Sr": {"I": "9/2", "γ/2π_MHz/T": -1.851, "Q_barn": 0.305, "natural_abundance_percent": 7.0, "tests_on_radicals": {"with s-like spin": {"all_electron_a_in_HSE06_MHz": -405, "VASP's_error_percent": {"HSE06": -2, "r²SCAN": 24, "PBEsol": -1}}, "VASP's_error_in_b_in_HSE06_percent": 8}}, "¹⁷O": {"I": "5/2", "γ/2π_MHz/T": -5.774, "Q_barn": -0.0256, "natural_abundance_percent": 0.038, "tests_on_radicals": {"with s-like spin": {"all_electron_a_in_HSE06_MHz": -275, "VASP's_error_percent": {"HSE06": 3, "r²SCAN": 15, "PBEsol": 6}}, "with pure p spin": {"all_electron_a_in_HSE06_MHz": -58.8, "VASP's_error_percent": {"HSE06": 5, "r²SCAN": 69, "PBEsol": 19}}, "VASP's_error_in_b_in_HSE06_percent": 2}}, "⁹¹Zr": {"I": "5/2", "γ/2π_MHz/T": -3.975, "Q_barn": -0.176, "natural_abundance_percent": 11.22, "tests_on_radicals": {"with pure d spin": {"all_electron_a_in_HSE06_MHz": 241, "VASP's_error_percent": {"HSE06": 16, "r²SCAN": 58}}, "with s-like spin": {"all_electron_a_in_HSE06_MHz": -255, "VASP's_error_percent": {"HSE06": -12, "r²SCAN": -9, "PBEsol": -10}}, "VASP's_error_in_b_in_HSE06_percent": 0}}}, "about_the_shells": "No symmetry was imposed on the runs. The approximate point group has those of the crystal's operations that keep the nearby atoms within 0.07 Å (0.2 Å in a flexible network, if its bonds match), and the main spins and their couplings within 15%, in HSE06 or on a mesh if one was run. Spins and tensors are averaged over it, since the supercell and its k-point often have less symmetry than the defect. Where they split like nuclei by more than that, the group found is too low. A shell is the nuclei of one element that lie about as far from the defect's middle and whose principal values match within about 5% of the largest, by symmetry or by chance. Its values are their mean, and its place, neighbours and axis are those of one of them. Only the defect's own atoms, those with the most spin and the most strongly coupled are given, and none that lies nearly as close to the defect's image in the next cell. The values are for one frozen structure, whose spin can be gathered on fewer atoms than ESR finds. A real centre that hops or tunnels between like distortions shows their average, and one on another of the host's sites may differ.", "approximate_point_group": "C1", "shells": [{"nucleus": "²⁹Si", "count": 1, "role": "the defect's own", "place_Å": "0.88 0.08 1.27", "from_the_nearest_atom_with_the_most_spin_Å": 3.07, "neighbours": "4 O at 1.62 to 1.69 Å", "spin_on_each_atom": {"HSE06": -0.002, "DD-PBE0": -0.001, "r²SCAN": -0.002, "PBEsol": 0.001}, "spin_in_its_sphere_in_HSE06": {"s": -0.001, "p": -0.002, "d": 0.001}, "isotropic_a_MHz": {"HSE06": 11.8, "DD-PBE0": 11.5, "r²SCAN": 12.9, "PBEsol": 11.2}, "axial_b_MHz": {"HSE06": -0.48, "DD-PBE0": -0.5, "r²SCAN": -0.43, "PBEsol": -0.52}, "principal_values_in_HSE06_MHz": [12.6, 11.9, 10.8], "axis_of_b_in_HSE06": "0.02 -0.49 0.87"}, {"nucleus": "⁸⁷Sr", "count": 1, "role": "the defect's own", "place_Å": "-0.88 -0.08 -1.27", "from_the_nearest_atom_with_the_most_spin_Å": 4.59, "neighbours": "8 O at 2.27 to 3.05 Å", "spin_on_each_atom": {"HSE06": 0.006, "DD-PBE0": 0.006, "r²SCAN": 0.007, "PBEsol": 0.008}, "spin_in_its_sphere_in_HSE06": {"s": 0.001, "p": 0.002, "d": 0.004, "f": 0.001}, "isotropic_a_MHz": {"HSE06": -2.99, "DD-PBE0": -3.08, "r²SCAN": -5.09, "PBEsol": -2.62}, "axial_b_MHz": {"HSE06": -1.36, "DD-PBE0": -1.41, "r²SCAN": -1.5, "PBEsol": -1.61}, "principal_values_in_HSE06_MHz": [-5.72, -1.64, -1.62], "axis_of_b_in_HSE06": "0.80 0.46 0.38", "quadrupole_coupling_eQVzz/h_MHz": {"HSE06": 91.6, "DD-PBE0": 91.9, "r²SCAN": 94.3, "PBEsol": 90.6}, "η_in_HSE06": 0.87}, {"nucleus": "¹⁷O", "count": 1, "role": "the one with the most spin in HSE06", "place_Å": "3.30 1.39 -0.09", "neighbours": "1 O at 2.11 Å and 3 Zr at 2.17 to 2.27 Å", "spin_on_each_atom": {"HSE06": 0.671, "DD-PBE0": 0.657, "r²SCAN": 0.636, "PBEsol": 0.569}, "spin_in_its_sphere_in_HSE06": {"s": 0.013, "p": 0.563}, "isotropic_a_MHz": {"HSE06": -69.8, "DD-PBE0": -65.0, "r²SCAN": -105, "PBEsol": -47.5}, "core's_part_of_a_in_HSE06_MHz": 91.0, "axial_b_MHz": {"HSE06": -106, "DD-PBE0": -104, "r²SCAN": -101, "PBEsol": -87.7}, "principal_values_in_HSE06_MHz": [-281, 36.8, 35.1], "axis_of_b_in_HSE06": "0.93 0.33 -0.16", "quadrupole_coupling_eQVzz/h_MHz": {"HSE06": -10.8, "DD-PBE0": -10.5, "r²SCAN": -10.1, "PBEsol": -8.6}, "η_in_HSE06": 0.1}, {"nucleus": "¹⁷O", "count": 1, "place_Å": "1.29 0.78 -0.21", "from_the_nearest_atom_with_the_most_spin_Å": 2.11, "neighbours": "1 Si at 1.69 Å, 1 Zr at 2.18 Å and 1 Sr at 2.56 Å", "spin_on_each_atom": {"HSE06": 0.297, "DD-PBE0": 0.303, "r²SCAN": 0.306, "PBEsol": 0.319}, "spin_in_its_sphere_in_HSE06": {"s": 0.012, "p": 0.258}, "isotropic_a_MHz": {"HSE06": -85.1, "DD-PBE0": -81.4, "r²SCAN": -95.0, "PBEsol": -65.3}, "core's_part_of_a_in_HSE06_MHz": 42.3, "axial_b_MHz": {"HSE06": -50.1, "DD-PBE0": -50.8, "r²SCAN": -51.1, "PBEsol": -50.8}, "principal_values_in_HSE06_MHz": [-185, -35.4, -34.6], "axis_of_b_in_HSE06": "0.96 0.22 0.14", "quadrupole_coupling_eQVzz/h_MHz": {"HSE06": 5.54, "DD-PBE0": 5.55, "r²SCAN": 5.35, "PBEsol": 5.39}, "η_in_HSE06": 0.16}, {"nucleus": "¹⁷O", "count": 1, "place_Å": "5.78 0.82 -0.92", "from_the_nearest_atom_with_the_most_spin_Å": 2.68, "neighbours": "3 Zr at 2.03 to 2.14 Å", "spin_on_each_atom": {"HSE06": 0.029, "DD-PBE0": 0.031, "r²SCAN": 0.039, "PBEsol": 0.05}, "spin_in_its_sphere_in_HSE06": {"s": 0.001, "p": 0.026}, "isotropic_a_MHz": {"HSE06": -7.01, "DD-PBE0": -6.74, "r²SCAN": -9.11, "PBEsol": -5.64}, "core's_part_of_a_in_HSE06_MHz": 4.22, "axial_b_MHz": {"HSE06": -5.24, "DD-PBE0": -5.46, "r²SCAN": -6.58, "PBEsol": -7.79}, "principal_values_in_HSE06_MHz": [-17.5, -1.82, -1.74], "axis_of_b_in_HSE06": "0.83 -0.43 -0.35", "quadrupole_coupling_eQVzz/h_MHz": {"HSE06": -0.55, "DD-PBE0": -0.51, "r²SCAN": -0.41, "PBEsol": -0.47}, "η_in_HSE06": 0.38}, {"nucleus": "⁹¹Zr", "count": 1, "place_Å": "1.88 2.36 -1.58", "from_the_nearest_atom_with_the_most_spin_Å": 2.27, "neighbours": "7 O at 2.08 to 2.27 Å", "spin_on_each_atom": {"HSE06": -0.015, "DD-PBE0": -0.015, "r²SCAN": -0.015, "PBEsol": -0.012}, "spin_in_its_sphere_in_HSE06": {"s": -0.003, "p": -0.001, "d": -0.01}, "isotropic_a_MHz": {"HSE06": 10.7, "DD-PBE0": 10.0, "r²SCAN": 9.78, "PBEsol": 9.0}, "axial_b_MHz": {"HSE06": -0.41, "DD-PBE0": -0.37, "r²SCAN": -0.38, "PBEsol": -0.21}, "principal_values_in_HSE06_MHz": [11.4, 10.8, 9.88], "axis_of_b_in_HSE06": "-0.06 0.73 0.68", "quadrupole_coupling_eQVzz/h_MHz": {"HSE06": -35.2, "DD-PBE0": -35.4, "r²SCAN": -34.6, "PBEsol": -36.0}, "η_in_HSE06": 0.07}, {"nucleus": "⁹¹Zr", "count": 1, "place_Å": "3.61 2.81 1.52", "from_the_nearest_atom_with_the_most_spin_Å": 2.17, "neighbours": "7 O at 2.07 to 2.28 Å", "spin_on_each_atom": {"HSE06": -0.001, "DD-PBE0": -0.001, "r²SCAN": -0.002, "PBEsol": 0.001}, "spin_in_its_sphere_in_HSE06": {"s": -0.001, "d": -0.003}, "isotropic_a_MHz": {"HSE06": 6.92, "DD-PBE0": 6.06, "r²SCAN": 6.4, "PBEsol": 6.6}, "axial_b_MHz": {"HSE06": -1.55, "DD-PBE0": -1.56, "r²SCAN": -1.61, "PBEsol": -1.64}, "principal_values_in_HSE06_MHz": [8.98, 7.97, 3.82], "axis_of_b_in_HSE06": "-0.53 0.16 0.83", "quadrupole_coupling_eQVzz/h_MHz": {"HSE06": 12.1, "DD-PBE0": 11.8, "r²SCAN": 11.4, "PBEsol": 10.1}, "η_in_HSE06": 0.92}, {"nucleus": "⁹¹Zr", "count": 1, "place_Å": "4.05 -0.35 -1.23", "from_the_nearest_atom_with_the_most_spin_Å": 2.21, "neighbours": "7 O at 2.03 to 2.24 Å", "spin_on_each_atom": {"HSE06": -0.007, "DD-PBE0": -0.007, "r²SCAN": -0.008, "PBEsol": -0.006}, "spin_in_its_sphere_in_HSE06": {"s": -0.002, "p": -0.001, "d": -0.005}, "isotropic_a_MHz": {"HSE06": 7.53, "DD-PBE0": 7.08, "r²SCAN": 7.24, "PBEsol": 6.72}, "axial_b_MHz": {"HSE06": 0.48, "DD-PBE0": 0.44, "r²SCAN": 0.48, "PBEsol": 0.35}, "principal_values_in_HSE06_MHz": [8.49, 7.14, 6.95], "axis_of_b_in_HSE06": "-0.52 0.59 0.61", "quadrupole_coupling_eQVzz/h_MHz": {"HSE06": 29.4, "DD-PBE0": 29.5, "r²SCAN": 29.6, "PBEsol": 29.4}, "η_in_HSE06": 0.65}], "agreement_between_methods": {"about": "Each is against HSE06. The overlap is 1 − Σ|s − s′|/Σ(|s| + |s′|) over all atoms, and is 1 where their spins are the same. The counts and the mean are over the shells above that have a principal value of 5 MHz or more in HSE06, and the mean is of the changes' sizes, in the principal value whose axis lies nearest to that of HSE06's largest. DD-PBE0 has nearly HSE06's share of exact exchange in this host, so their agreement is little test.", "DD-PBE0": {"overlap_of_the_atoms'_spins": 0.99, "shells_with_the_same_sign_of_a": "8 of 8", "same_strongest_shell": true, "mean_change_in_the_largest_principal_value_percent": 4}, "r²SCAN": {"overlap_of_the_atoms'_spins": 0.96, "shells_with_the_same_sign_of_a": "8 of 8", "same_strongest_shell": true, "mean_change_in_the_largest_principal_value_percent": 14}, "PBEsol": {"overlap_of_the_atoms'_spins": 0.9, "shells_with_the_same_sign_of_a": "8 of 8", "same_strongest_shell": true, "mean_change_in_the_largest_principal_value_percent": 11}}, "host_crystal": {"space_group": "P2_1/c", "primitive_cell_Å": ["5.1534 0.0000 -0.0098", "0.0000 5.2249 0.0000", "-0.8617 0.0000 5.2606"], "supercell_matrix": [[-1, -2, -1], [1, -2, 1], [-2, 1, 1]], "nearest_image_Å": 12.5}, "run_times": ["a rough start in PBEsol or PBEsol+U, an HSE06 relaxation, and the couplings in HSE06 and then in the three other methods, in VASP (144 atoms): 8,108 s on 16 vCPUs (AMD EPYC)."]}